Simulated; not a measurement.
{"formula": "BaNi3", "space_group": "P6_3/mmc", "property": "Bader charges", "method": {"name": "r²SCAN, with Bader's analysis of the density", "program": "our DFT code", "known_error": "In our tests on over 100 crystals, our DFT code's and VASP's mean charges of an element differed by 0.01 e in the median, and by about 0.3 e at most, in perchlorates, where our DFT code's match a calculation with all the electrons."}, "notes": ["A Bader charge is not an oxidation state: in a salt it's usually smaller, and in an alloy it also counts how the atoms share the space.", "Our own script averages the atoms' charges, and gives any maximum of the density on a bond between two like atoms of a non-metal or metalloid to those atoms.", "Electrons between the atoms, as in an electride, count as an atom's unless the density has a maximum there."], "structure": {"cell": {"a": 4.085, "c": 10.624}, "sites": [["Ba", "2c", "1/3", "2/3", 0.25], ["Ni", "2a", 0, 0, 0], ["Ni", "4f", "1/3", "2/3", 0.5191]], "relaxed_in": "r²SCAN", "starting_structure": "a calculated one from the Alexandria database"}, "values": {"mean_charges_e": {"Ba": 1.16, "Ni": -0.39}, "mean_basin_volumes_Å3": {"Ba": 27.6, "Ni": 16.4}}, "ground_state": {"method": "r²SCAN", "program": "our DFT code", "energy_above_hull_meV_per_atom": 32, "magnetic_order": "none"}, "run_times": {"this_property": ["Our DFT code, r²SCAN single point with Bader charges (8 atoms, 720 k-points): 22 s on 4 vCPUs (AMD EPYC)."]}}